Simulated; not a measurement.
{"material": "amorphous Nb₀.₆Hf₀.₄O₂.₃ on InGaAs₂", "family": "amorphous insulators on silicon, germanium and other cubic channels", "design": {"channel": "InGaAs2", "host": "Nb", "guest": "Hf", "share": 0.4, "nitrogen": 0}, "what": "one cell of amorphous Nb₀.₆Hf₀.₄O₂.₃", "formula": "Hf12Nb18O69", "method": "Quenched from the melt with the learned potential PET-MAD, which also gave the vibrations, and relaxed with its cell in r²SCAN (our DFT code). The gap with vibrations is from one snapshot, so its difference from the gap at rest is noisy. A gap is at Γ. It passes over one filled level for every 20 anions, and up to as many empty ones that are spread over fewer than ten atoms. Our DFT code is version 0.2.0, and VASP is version 6.6.1, in our patched build r10. PET-MAD gives forces in two ways, as the gradient of its energy and by a quicker direct prediction, which needn't agree with it. This cell was quenched with the gradient, and the glasses in the method's own check against measurements with the direct forces. The optical permittivity is from r²SCAN in VASP.", "check_against_measurements": {"summary": "This method failed its check, against internal photoemission from one group on 12 channels and photoemission from seven groups on silicon. Between channels, a change in the insulator's conduction edge over the channel's valence edge was 0.68 eV off (root mean square), where 0.5 was allowed and predicting no change gives 0.70. A change of insulator was 0.69 eV off for electrons, against 0.64, and 0.87 for holes, against 0.92. Without silica, both were about twice as far off as predicting no change. Against internal photoemission, the conduction edges of insulators other than silica lay 0.5 eV too low on silicon, on average, and 0.5 eV too high on germanium. Barriers for holes were 0.7 eV too high on average, and Al₂O₃'s and HfO₂'s on silicon 0.9 to 2.3 eV too high. Nine of the alloy channels weren't compared, SiGe among them. The channel's gap, which the barrier for electrons subtracts, is unchecked, as are the density, the permittivity and the bonds.", "properties": {}}, "caveats": ["By our own rule, a cell is partly crystallised if its cations' strongest Bragg peak is over half a perfect crystal's. Glassy ones have 0.15 to 0.4 of it, and some lie between.", "The hybrid's gaps of these glasses can miss those of real films by about 2 eV either way. Silica's is 9.9 eV against a measured 8.9 (Afanas'ev and Stesmans, 2000)."], "quench_ps": 14.4, "partly_crystallised": false, "density_g_cm3": 5.449, "optical_permittivity_zz": 3.993, "gap_ev": {"r2scan": 3.583, "hse06": 4.647, "dielectric_dependent_pbe0": 5.418, "dielectric_dependent_pbe0_with_vibrations": 5.091}, "cations": {"Hf": {"anions_around": 6.417, "median_bond_angstrom": 2.106}, "Nb": {"anions_around": 5.556, "median_bond_angstrom": 1.97}}, "largest_force_left_ev_angstrom": 0.05, "structure_from_learned_potential": {"lattice_angstrom": [[11.545, 0.0, 0.0], [0.0, 11.545, 0.0], [0.0, 0.0, 11.545]], "sites_fractional": [["O", 0.29, 0.9225, 0.9864], ["Hf", 0.1017, 0.6519, 0.6178], ["Nb", 0.2427, 0.8921, 0.8304], ["O", 0.4733, 0.8759, 0.3734], ["O", 0.1729, 0.3734, 0.4684], ["O", 0.8485, 0.0212, 0.4958], ["O", 0.3049, 0.1728, 0.1164], ["Hf", 0.4738, 0.2027, 0.177], ["O", 0.107, 0.7363, 0.1745], ["O", 0.6476, 0.2182, 0.1498], ["Nb", 0.9832, 0.8406, 0.7563], ["O", 0.4436, 0.3188, 0.0207], ["O", 0.6399, 0.1182, 0.4623], ["O", 0.7824, 0.4707, 0.7232], ["O", 0.7567, 0.324, 0.5155], ["Nb", 0.745, 0.3276, 0.21], ["O", 0.0418, 0.3256, 0.7743], ["O", 0.9823, 0.6655, 0.766], ["Nb", 0.5259, 0.7611, 0.2713], ["O", 0.8927, 0.3565, 0.1535], ["O", 0.2017, 0.507, 0.2445], ["Nb", 0.2928, 0.2611, 0.9697], ["O", 0.2553, 0.2706, 0.8045], ["O", 0.9782, 0.0641, 0.0867], ["Nb", 0.5689, 0.0757, 0.9242], ["O", 0.1642, 0.7872, 0.7251], ["O", 0.8617, 0.3613, 0.9188], ["O", 0.1542, 0.1516, 0.9607], ["Nb", 0.9023, 0.978, 0.9733], ["O", 0.3848, 0.0886, 0.5666], ["Hf", 0.9911, 0.9356, 0.4951], ["O", 0.1703, 0.2115, 0.6182], ["O", 0.204, 0.3786, 0.0175], ["O", 0.6411, 0.8191, 0.1975], ["O", 0.5115, 0.0593, 0.0685], ["O", 0.119, 0.6392, 0.4403], ["O", 0.7604, 0.0595, 0.9628], ["Nb", 0.537, 0.825, 0.7089], ["O", 0.9647, 0.2245, 0.4855], ["O", 0.432, 0.1404, 0.8553], ["O", 0.9502, 0.8457, 0.3429], ["Nb", 0.7908, 0.1695, 0.4585], ["Hf", 0.0984, 0.1536, 0.785], ["O", 0.5674, 0.4872, 0.7207], ["O", 0.1997, 0.5118, 0.8122], ["Nb", 0.2171, 0.5178, 0.3931], ["Hf", 0.1802, 0.3888, 0.6659], ["O", 0.4958, 0.3783, 0.2348], ["Nb", 0.2419, 0.8219, 0.1077], ["O", 0.6452, 0.2263, 0.8995], ["O", 0.1813, 0.9532, 0.1866], ["Nb", 0.6762, 0.5815, 0.8179], ["O", 0.0336, 0.4938, 0.6385], ["O", 0.7829, 0.2378, 0.7141], ["Nb", 0.9539, 0.7646, 0.2055], ["O", 0.8139, 0.5818, 0.9095], ["O", 0.3866, 0.8495, 0.7785], ["O", 0.3866, 0.5313, 0.4192], ["O", 0.7033, 0.4365, 0.3267], ["O", 0.5927, 0.6528, 0.3891], ["Nb", 0.6652, 0.3599, 0.642], ["Hf", 0.8689, 0.5003, 0.0592], ["O", 0.1213, 0.2049, 0.2838], ["Nb", 0.5538, 0.4997, 0.3505], ["O", 0.0621, 0.9125, 0.8912], ["Hf", 0.3857, 0.1988, 0.6923], ["O", 0.8843, 0.6203, 0.1859], ["Nb", 0.8051, 0.2195, 0.8682], ["Hf", 0.5064, 0.4802, 0.0721], ["O", 0.0241, 0.5228, 0.9712], ["Hf", 0.4933, 0.0285, 0.4523], ["Hf", 0.138, 0.1101, 0.1406], ["Nb", 0.1997, 0.5492, 0.964], ["O", 0.8511, 0.8764, 0.8369], ["O", 0.8117, 0.1984, 0.3063], ["O", 0.3532, 0.5418, 0.0164], ["O", 0.5829, 0.941, 0.8378], ["Hf", 0.9496, 0.4864, 0.7995], ["O", 0.6693, 0.7278, 0.7543], ["O", 0.2037, 0.7166, 0.9724], ["Nb", 0.1121, 0.2024, 0.4486], ["O", 0.5755, 0.574, 0.939], ["O", 0.5628, 0.439, 0.5113], ["O", 0.9848, 0.7858, 0.583], ["O", 0.2526, 0.5565, 0.6021], ["Hf", 0.4297, 0.527, 0.5994], ["O", 0.1212, 0.0389, 0.4523], ["O", 0.4439, 0.1266, 0.3208], ["O", 0.5108, 0.5929, 0.2042], ["O", 0.4695, 0.6908, 0.6397], ["O", 0.2348, 0.0363, 0.7645], ["O", 0.9412, 0.1156, 0.8586], ["O", 0.5549, 0.2489, 0.6703], ["O", 0.0141, 0.9854, 0.6728], ["O", 0.8938, 0.8489, 0.0804], ["O", 0.5645, 0.9179, 0.5897], ["O", 0.6961, 0.448, 0.0928], ["O", 0.3597, 0.3677, 0.6418], ["O", 0.3742, 0.7775, 0.1778]]}, "structure_after_r2scan": {"lattice_angstrom": [[11.53, -0.049, -0.114], [-0.049, 11.096, -0.463], [-0.114, -0.463, 11.736]], "sites_fractional": [["O", 0.2746, 0.9403, 0.0069], ["Hf", 0.0996, 0.6416, 0.6093], ["Nb", 0.2473, 0.887, 0.8358], ["O", 0.3994, 0.8456, 0.4172], ["O", 0.1827, 0.3495, 0.4677], ["O", 0.842, 0.0094, 0.4738], ["O", 0.3117, 0.1853, 0.1118], ["Hf", 0.4697, 0.1915, 0.1861], ["O", 0.1371, 0.6783, 0.1227], ["O", 0.6282, 0.2203, 0.1052], ["Nb", 0.9813, 0.8423, 0.7494], ["O", 0.4348, 0.356, 0.0358], ["O", 0.6349, 0.1196, 0.4694], ["O", 0.7804, 0.4764, 0.7289], ["O", 0.7715, 0.3184, 0.5179], ["Nb", 0.7182, 0.3326, 0.199], ["O", 0.0368, 0.3195, 0.7731], ["O", 0.9783, 0.6685, 0.7615], ["Nb", 0.4996, 0.7698, 0.319], ["O", 0.8623, 0.355, 0.1393], ["O", 0.2186, 0.4631, 0.251], ["Nb", 0.3006, 0.2623, 0.963], ["O", 0.2554, 0.2722, 0.8003], ["O", 0.9971, 0.0766, 0.0832], ["Nb", 0.5803, 0.0959, 0.9456], ["O", 0.1639, 0.7916, 0.7154], ["O", 0.8621, 0.3766, 0.9128], ["O", 0.1657, 0.1546, 0.9561], ["Nb", 0.9085, 0.9863, 0.9731], ["O", 0.3859, 0.0898, 0.5638], ["Hf", 0.9867, 0.9245, 0.4899], ["O", 0.1472, 0.1983, 0.6126], ["O", 0.2144, 0.4025, 0.9992], ["O", 0.5968, 0.895, 0.324], ["O", 0.503, 0.0444, 0.0675], ["O", 0.1243, 0.6214, 0.4387], ["O", 0.7659, 0.0723, 0.971], ["Nb", 0.5396, 0.8342, 0.7122], ["O", 0.9672, 0.2017, 0.429], ["O", 0.4329, 0.1641, 0.8779], ["O", 0.981, 0.8342, 0.3286], ["Nb", 0.7838, 0.1619, 0.4387], ["Hf", 0.0963, 0.1414, 0.7731], ["O", 0.5668, 0.4829, 0.7255], ["O", 0.1668, 0.5168, 0.811], ["Nb", 0.2272, 0.4942, 0.3966], ["Hf", 0.1764, 0.3774, 0.6638], ["O", 0.5324, 0.3548, 0.263], ["Nb", 0.2683, 0.791, 0.0891], ["O", 0.6515, 0.2435, 0.8927], ["O", 0.15, 0.8963, 0.1696], ["Nb", 0.6685, 0.5944, 0.8234], ["O", 0.029, 0.4803, 0.6298], ["O", 0.7879, 0.2316, 0.71], ["Nb", 0.0011, 0.7736, 0.1819], ["O", 0.797, 0.6022, 0.9227], ["O", 0.3971, 0.8529, 0.8014], ["O", 0.3933, 0.5176, 0.4297], ["O", 0.7232, 0.4623, 0.3275], ["O", 0.5859, 0.6661, 0.4213], ["Nb", 0.673, 0.3544, 0.6428], ["Hf", 0.8491, 0.5082, 0.0566], ["O", 0.157, 0.1525, 0.2752], ["Nb", 0.5731, 0.5018, 0.3678], ["O", 0.0636, 0.9234, 0.8835], ["Hf", 0.3953, 0.1938, 0.7019], ["O", 0.9085, 0.6357, 0.1737], ["Nb", 0.8087, 0.2232, 0.8621], ["Hf", 0.4932, 0.5212, 0.0702], ["O", 0.0109, 0.5395, 0.969], ["Hf", 0.4901, 0.014, 0.4496], ["Hf", 0.1667, 0.0708, 0.1157], ["Nb", 0.1772, 0.5609, 0.9667], ["O", 0.8518, 0.883, 0.8311], ["O", 0.7633, 0.1986, 0.2887], ["O", 0.335, 0.6063, 0.0483], ["O", 0.5895, 0.9707, 0.8335], ["Hf", 0.9562, 0.4856, 0.7959], ["O", 0.6718, 0.7392, 0.7562], ["O", 0.2215, 0.7326, 0.9282], ["Nb", 0.1198, 0.1768, 0.4308], ["O", 0.5572, 0.6016, 0.9361], ["O", 0.5745, 0.4338, 0.5176], ["O", 0.9779, 0.7771, 0.5781], ["O", 0.2524, 0.5481, 0.6081], ["Hf", 0.4298, 0.5176, 0.6043], ["O", 0.1278, 0.0118, 0.4558], ["O", 0.4418, 0.1038, 0.3163], ["O", 0.5074, 0.5937, 0.2317], ["O", 0.4665, 0.6903, 0.6497], ["O", 0.244, 0.0333, 0.7668], ["O", 0.944, 0.119, 0.8636], ["O", 0.561, 0.2439, 0.6756], ["O", 0.0108, 0.9925, 0.6692], ["O", 0.9152, 0.8532, 0.0717], ["O", 0.5616, 0.917, 0.5912], ["O", 0.6769, 0.4737, 0.0956], ["O", 0.3596, 0.3567, 0.6445], ["O", 0.3999, 0.8032, 0.1796]]}, "run_times": ["r²SCAN and HSE06 on the channel's crystal in our DFT code (8 atoms): 279 s on 16 vCPUs (AMD EPYC).", "melt and quench of the insulator on the channel with PET-MAD, 10 runs (232 atoms): 869 to 1,632 s each on 16 vCPUs (AMD EPYC).", "r²SCAN relaxation of the stack in our DFT code, 10 runs (232 atoms): 339 to 952 s each on 16 vCPUs (AMD EPYC, Intel Xeon).", "melt, quench and vibrations of the glass with PET-MAD, on its energy's gradient, 6 runs (99 atoms): 2,327 to 3,731 s each on 4 vCPUs (AMD EPYC, Intel Xeon).", "r²SCAN relaxation of the glass in our DFT code, 6 runs (99 atoms): 388 to 841 s each on 16 vCPUs (AMD EPYC, Intel Xeon).", "levels of the glass in our DFT code, once with HSE06 and twice with dielectric-dependent PBE0, 6 runs (99 atoms): 376 to 937 s each on 16 vCPUs (AMD EPYC, Intel Xeon)."]}